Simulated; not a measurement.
{"step": "Si–H → bare Si + H on a nearby anion", "site": "a dangling bond on Si, backed by two N and one O", "place": "1.9 Å into the amorphous Si₄O₅N₂ from interface 1, Si(001) under Si₄O₅N₂", "stack": "Si₄O₅N₂ on Si(001)", "series": ["H that leaves one passivated site, to end on a nearby anion (at H150, a dangling bond on Si, backed by two N and one O) in a stack of Si₄O₅N₂ on Si(001), by the charge", "the step X–H → bare X + H on a nearby anion (X is the site's own atom), at the dangling bonds in a stack of Si₄O₅N₂ on Si(001)"], "model": "The clean cell has 236 atoms and is 11.5 × 11.5 Å in the plane. It repeats 18 Å of Si and 11 Å of amorphous Si₄O₅N₂, with no vacuum. In the plane the Si has r²SCAN's lattice constant (a = 5.444 Å). The film is one small, fully bonded network of about 2.4 g/cm³, which stands in for the glass. The channel's atoms with one, two and three bonds to O or N number 4, 4 and 1 at interface 1, and 4, 5 and 3 at interface 2. The cell is one of 48 networks that were annealed by switching bonds under a model of springs, with six H atoms on chosen sorts of site. The learned potential PET-MAD relaxed the lowest, and r²SCAN chose among eight for a low energy, a clean gap, a small field in the channel and a usual density. The cell was aged until 47 anneals and pushes with PET-MAD proposed nothing that r²SCAN put 0.01 eV lower. r²SCAN then relaxed its atoms and its period. A real interface has many local structures, and this is only one.", "method": "Plane-wave PAW DFT in our DFT code, with waves that fade out about a cutoff of 510 eV and end at 561, the one k-point (¼, ¼, ¼) and 0.01 eV of Gaussian smearing. A model of springs sketched routes for this step, with its possible partners and the sides from which they meet. A learned potential followed those, and proposed 4 routes. The meta-GGA r²SCAN took a single point at each one's top, and relaxed the ends of the lowest 2, with all atoms free in a fixed lattice. It ran a climbing-image nudged elastic band of five inner images on 1 of them. The screened hybrid HSE06 then relaxed that route's ends and band again. The values in the double range-separated hybrid HISS are single points on HSE06's structures. The values in the GGA RPBE are single points on r²SCAN's structures. The periodic images of each stage's fitted dipole are removed by this study's own model of layered dielectrics. Every functional's start, top and end were solved with a search for lower electronic states. This is one step at one site of one model, and another mechanism can be lower. The energies have no vibrations, tunnelling or temperature.", "known_errors": "Against 10 measured activation energies of H₂'s reaction with dangling bonds and of the H's loss, with zero-point terms, HSE06 was 0.35 eV off on average (16% of their size). That missed our marks, but beat predicting no change between like cases. The others' mean misses were: HISS 0.36 eV (17%), r²SCAN 0.39 eV (18%). At the Si and Ge of a channel, its barriers counted from H₂ in the gas were on average 0.33 eV too low (21%), and its energies to free an H atom 0.48 eV too high (18%). Some of the measured barriers count from H₂ dissolved in the oxide, which could move that first error by 0.1 eV (6%) either way. Those are all in Si, SiGe, SiC or SiO₂, and no other material's, passivant's or step's energy was checked. In 162 cases drawn at random, a wider search from another seed found a top over 0.1 eV lower in r²SCAN for 11, by up to 1.05 eV (65% of its barrier). In 124 cases, VASP's r²SCAN barrier on the same structures differed by 0.01 eV on average (0.9%).", "conventions": "The reaction energy is the end's less the start's. Each is this route's own local minimum, with the reactants or the products side by side, and their lowest form can lie well under it. Atoms keep their numbers in the clean stack, but for added ones and the site's own H, which follow those, and z runs across the layers. Each near atom is given in one periodic image, so a bond may cross the cell's edge. An IAO charge is an atom's charge in our DFT code's intrinsic atomic orbitals.", "bonds_in_HSE06": {"broken": ["Si149–O197", "Si149–H237"], "formed": ["O197–H237"]}, "barrier_eV": {"HSE06": 3.39, "HISS": 3.71, "r²SCAN": 3.4, "RPBE": 3.07}, "reverse_barrier_eV": {"HSE06": 0.68, "HISS": 0.76, "r²SCAN": 0.53, "RPBE": 0.57}, "reaction_energy_eV": {"HSE06": 2.71, "HISS": 2.96, "r²SCAN": 2.87, "RPBE": 2.5}, "agreement_of_the_functionals": {"spread_of_the_barrier": "0.64 eV, or 19% of HSE06's barrier", "all_give_the_reaction_energy_one_sign": true}, "paths": {"HSE06": {"distance_along_it_angstrom": [0.0, 0.52, 1.12, 1.76, 2.16, 2.71, 3.09], "uncorrected_energy_eV": [0.0, 0.17, 1.31, 3.39, 2.93, 2.73, 2.71], "lengths_angstrom": {"Si149–O197": [1.62, 1.62, 1.68, 1.91, 2.07, 2.27, 2.34], "Si149–H237": [1.47, 1.47, 1.49, 1.66, 2.02, 2.41, 2.55], "O197–H237": [2.44, 2.33, 1.86, 1.2, 0.98, 0.96, 0.96]}}, "r²SCAN": {"distance_along_it_angstrom": [0.0, 0.64, 1.21, 1.78, 2.25, 2.64, 3.03], "uncorrected_energy_eV": [0.0, 0.29, 1.65, 3.4, 3.0, 2.89, 2.87], "lengths_angstrom": {"Si149–O197": [1.62, 1.62, 1.7, 1.91, 2.06, 2.2, 2.29], "Si149–H237": [1.46, 1.47, 1.49, 1.68, 2.1, 2.36, 2.5], "O197–H237": [2.44, 2.27, 1.78, 1.19, 0.98, 0.97, 0.97]}}}, "hydrogen's_vibrations_in_r²SCAN": {"moving_atoms_with_all_others_held": ["H237"], "harmonic_modes_per_cm": {"start": [810, 955, 2292], "top": ["1324i", 588, 1868], "end": [346, 974, 3583]}, "zero_point_energy_to_add_eV": {"barrier": {"H": -0.099, "D": -0.07}, "reverse_barrier": {"H": -0.152, "D": -0.107}, "reaction_energy": {"H": 0.052, "D": 0.037}}}, "rates": {"about": "Estimates as (kT/h) exp(−barrier/kT), with any zero-point term above, and with no entropy or tunnelling. They are for atoms that already lie as at that end, so the supply of a reactant isn't in them. A barrier under 0.15 eV has none, nor has a path with no top between its ends, or an end that is held or that lies over a dip. The isotope ratio is from the harmonic partition functions of the modes above. An error of 0.1 eV is a factor of 18 at 125 °C, and of 6 at 400 °C.", "forward at 125 °C": {"log10_per_second": {"HSE06": -28.7, "HISS": -32.8, "r²SCAN": -28.9, "RPBE": -24.7}, "spread_in_decades": 8.1, "rate_over_that_with_D_for_every_moving_H": 2.4}, "forward at 400 °C": {"log10_per_second": {"HSE06": -11.5, "HISS": -13.9, "r²SCAN": -11.6, "RPBE": -9.1}, "spread_in_decades": 4.8, "rate_over_that_with_D_for_every_moving_H": 1.8}, "reverse at 125 °C": {"log10_per_second": {"HSE06": 6.2, "HISS": 5.2, "r²SCAN": 8.1, "RPBE": 7.6}, "spread_in_decades": 2.9, "rate_over_that_with_D_for_every_moving_H": 4.1}, "reverse at 400 °C": {"log10_per_second": {"HSE06": 9.2, "HISS": 8.6, "r²SCAN": 10.3, "RPBE": 10.0}, "spread_in_decades": 1.7, "rate_over_that_with_D_for_every_moving_H": 2.5}}, "electrons_in_HSE06": {"gap of Si, eV": 1.13, "start": {"iao_charges": {"H237": -0.14, "Si149": 1.37, "O197": -0.88}}, "top": {"iao_charges": {"H237": 0.27, "Si149": 0.92, "O197": -0.82}, "localised orbitals over the valence edge of Si": [{"eV": -0.64, "spin": "both", "filling": 1.0, "largest_shares": {"Si149": 0.14, "H237": 0.1, "O197": 0.06, "Si107": 0.03}}]}, "end": {"iao_charges": {"H237": 0.4, "Si149": 0.73, "O197": -0.77}, "localised orbitals over the valence edge of Si": [{"eV": -0.64, "spin": "both", "filling": 1.0, "largest_shares": {"Si149": 0.24, "N128": 0.04}}]}}, "ends_in_HSE06": {"start": [{"atom": "H237", "bonds_angstrom": {"Si149": 1.465}}, {"atom": "Si149", "bonds_angstrom": {"H237": 1.465, "O197": 1.624, "N126": 1.738, "N128": 1.777}, "bond_angles_degrees": [104.1, 107.0, 108.4, 108.6, 110.3, 118.4]}, {"atom": "O197", "bonds_angstrom": {"Si149": 1.624, "Si111": 1.645}, "bond_angles_degrees": [166.3]}], "end": [{"atom": "H237", "bonds_angstrom": {"O197": 0.965}}, {"atom": "Si149", "bonds_angstrom": {"N126": 1.795, "N128": 1.829}, "bond_angles_degrees": [101.7]}, {"atom": "O197", "bonds_angstrom": {"H237": 0.965, "Si111": 1.681}, "bond_angles_degrees": [116.2]}]}, "near_atoms_in_HSE06_angstrom": {"start": {"H237": [0.55, 0.08, 1.33], "O197": [0.7, 0.22, -1.1], "Si149": [1.55, 0.31, 0.29], "Si111": [0.2, 0.03, -2.65], "O223": [-2.17, 1.91, -0.03], "N126": [2.21, 1.91, 0.42], "O205": [0.45, -2.81, -1.27], "N128": [2.89, -0.83, 0.53], "O215": [-0.18, 2.95, 1.21], "Si160": [-1.17, 3.19, -0.04], "Si175": [1.42, 2.98, 1.48], "Si114": [0.03, -2.32, -2.81], "O207": [-0.24, 3.36, -1.39], "O190": [0.04, 0.67, 3.78], "O196": [2.5, -0.07, 2.97], "Si161": [1.63, 1.05, 3.72], "Si179": [3.42, -1.11, 2.14], "Si178": [4.1, -0.75, -0.65], "O218": [1.71, 2.5, 3.01], "Si165": [3.79, 2.18, -0.18], "N131": [4.17, 0.87, -1.19], "Si107": [1.94, 0.78, -4.02]}, "top, those over 0.1 Å from the start": {"H237": [0.0, 0.0, 0.0], "O197": [0.48, 0.29, -1.06], "Si149": [1.55, 0.28, 0.52], "Si111": [0.1, 0.05, -2.7]}, "end, those over 0.1 Å from the start": {"H237": [-0.62, 0.43, -0.64], "O197": [0.18, 0.45, -1.17], "Si149": [1.52, 0.24, 0.73], "Si111": [-0.01, 0.07, -2.8], "N128": [3.0, -0.83, 0.61], "Si179": [3.52, -1.13, 2.19]}}, "other_routes_in_r²SCAN": ["Its end relaxed to the start's bonds, or most of the way."], "run_times": ["r²SCAN relaxation in our DFT code (236 atoms): 60 s on 16 vCPUs (AMD EPYC).", "r²SCAN single point with a search for lower states in our DFT code, 4 runs (236 atoms): 93 to 548 s each on 16 vCPUs (AMD EPYC, Intel Xeon, Intel Xeon 6975P-C).", "sketches of the reaction's routes from a model of springs: 4 s on 2 vCPUs (AMD EPYC).", "searches for saddles and their ends with a learned potential, and not DFT (236 atoms): 13 s on one shared H100.", "r²SCAN single point in our DFT code, 4 runs (236 atoms): 27 to 54 s each on 16 vCPUs (AMD EPYC, Intel Xeon).", "r²SCAN relaxation of a reaction's end in our DFT code, 4 runs (236 atoms): 76 to 199 s each on 16 vCPUs (AMD EPYC, Intel Xeon).", "r²SCAN elastic band in our DFT code (236 atoms): 1,725 s on 16 vCPUs (Intel Xeon).", "HSE06 relaxation in our DFT code (236 atoms): 245 s on 16 vCPUs (AMD EPYC).", "HSE06 single point with a search for lower states in our DFT code (236 atoms): 29 s on one H200.", "HSE06 relaxation of a reaction's end in our DFT code (236 atoms): 14 s on one H100.", "HSE06 relaxation of a reaction's end in our DFT code (236 atoms): 402 s on 16 vCPUs (Intel Xeon 6975P-C).", "HSE06 elastic band in our DFT code (236 atoms): 1,900 s on 32 vCPUs (AMD EPYC).", "HSE06 single point with a search for lower states in our DFT code, 3 runs (236 atoms): 446 to 739 s each on 32 vCPUs (AMD EPYC, Intel Xeon).", "HISS single point with a search for lower states in our DFT code, 3 runs (236 atoms): 649 to 1,008 s each on 32 vCPUs (AMD EPYC, Intel Xeon).", "HISS single point with a search for lower states in our DFT code (236 atoms): 48 s on one H200.", "RPBE single point with a search for lower states in our DFT code, 4 runs (236 atoms): 75 to 163 s each on 16 vCPUs (AMD EPYC, Intel Xeon, Intel Xeon 6975P-C).", "r²SCAN displacements of hydrogen in our DFT code, 3 runs (236 atoms): 99 to 514 s each on 16 vCPUs (AMD EPYC, Intel Xeon Platinum 8259CL)."]}